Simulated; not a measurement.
{"formula": "GeO", "space_group": "Pca2_1", "property": "second-order optical susceptibility", "method": {"name": "r²SCAN perturbation theory to third order, for the electrons at low frequency with the ions held, on the structure from r²SCAN+rVV10", "program": "The DFT code, with our own scripts for the figures over directions", "known_error": "In our tests on 17 crystals with gaps over 1.5 eV in r²SCAN, a main entry was typically 15% from the one measured with infrared light and at worst 3 times it, in NaNO₂, and small entries were far rougher."}, "notes": ["The response has local fields but no excitons, and keeps r²SCAN's own gap, which is about 2.2 eV on its k-mesh, though a mesh can miss the band edges.", "d is half of χ⁽²⁾, in Voigt's notation with x, y and z along a, b and c. Symmetry, and Kleinman's at low frequency, gives the entries that aren't listed, and all change sign in the inverted crystal.", "A powder's d is Kurtz and Perry's root mean square over orientations, which ignores phase matching. The largest d is a size, without its sign.", "The remaining notes are on the crystal's structure and ground state.", "The gap in r²SCAN+rVV10 is typically 20 to 30% too narrow, by our tests."], "values": {"powder_d_pm_per_V": 3.4, "largest_d_with_pump_and_harmonic_polarised_alike_pm_per_V": 7.2, "light_polarised_for_that_d": "along c", "d_pm_per_V": {"d33": 7.2, "d32": 1.73, "d31": -0.76}, "refractive_indices_for_light_polarised": {"along a": 2.265, "along b": 2.254, "along c": 2.274}, "miller_ratio_pm_per_V": 0.048}, "measured": ["Measured on GeO (amorphous): refractive index 1.78."], "structure": {"cell": {"a": 5.054, "b": 5.268, "c": 4.739}, "sites": [["Ge", "4a", 0.0372, 0.22, 0], ["O", "4a", 0.1232, 0.0951, 0.369]], "relaxed_in": "r²SCAN+rVV10", "starting_structure": "a guess, made by putting other elements into another crystal's structure, and relaxing or resizing it with learned potentials"}, "ground_state": {"method": "r²SCAN+rVV10", "program": "dft", "energy_above_hull_meV_per_atom": 170, "magnetic_order": "none"}, "notes_on_the_results": {"notes": ["Miller's ratio is the powder's d over the cube of the mean linear susceptibility. The run bounds its own numerical error at 0.02 pm/V in an entry of d."]}, "run_times": {"this_property": ["r²SCAN DFPT Raman tensors and χ⁽²⁾ with their ground state (8 atoms, 5×5×5 k-mesh, further k-points of its own for the field's response): 52 s on 16 vCPUs (AMD EPYC)."]}}